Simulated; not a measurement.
{"formula": "SnCl4", "space_group": "P2_1/c", "property": "band gap under pressure", "method": {"name": "r²SCAN+rVV10, from cells of slightly less and more volume with the shape and atoms relaxed, at 0 K", "program": "dft", "known_error": "In our tests of r²SCAN on nine mostly stiff crystals without moments, the gap's dE/d ln V was on average 1.0 eV from the measured one and its dE/dP 7 meV per GPa, though a soft crystal's error per GPa can be many times that."}, "notes": ["Its molecules, chains or layers are only weakly bound to one another, so the modulus, and any slope per GPa, is rough.", "The slopes leave out spin–orbit coupling, which can change them.", "The remaining notes are on the crystal's structure and ground state.", "In a crystal of molecules, the gap in r²SCAN+rVV10 was typically 35 to 45% narrower than by G₀W₀ in our tests."], "values": {"gap_slope_with_pressure_meV_per_GPa": -205, "gap_slope_with_log_volume_eV": 1.72, "least_direct_gap_slope_with_log_volume_eV": 1.72, "hydrostatic_bulk_modulus_GPa": 8.4}, "structure": {"cell": {"a": 9.62, "b": 6.519, "c": 9.727, "beta": 102.24}, "sites": [["Sn", "4e", 0.2479, 0.0807, 0.3733], ["Cl", "4e", 0.058, 0.077, 0.1842], ["Cl", "4e", 0.1878, 0.5871, 0.0601], ["Cl", "4e", 0.3128, 0.0873, 0.9346], ["Cl", "4e", 0.436, 0.5861, 0.8104]], "relaxed_in": "r²SCAN+rVV10", "starting_structure": "a calculated one from the Materials Project"}, "ground_state": {"method": "r²SCAN+rVV10", "program": "dft", "energy_above_hull_meV_per_atom": 0, "band_gap_eV": 3.75, "band_gap_with_spin_orbit_eV": 3.73, "magnetic_order": "none"}, "notes_on_the_results": {"notes": ["With 2% less and more volume (steps of 0.02 in ln V), and the shape and atoms relaxed, the pressure changes by +0.18 and −0.16 GPa, which is a bulk modulus of 8.4 GPa. Each 1% of volume changes a by 0.33%, b by 0.34% and c by 0.34%, and the angles too.", "The r²SCAN+rVV10 gap changes by −35 meV when squeezed and by +34 meV when stretched, so dE/d ln V is 1.72 eV and dE/dP is −205.4 meV per GPa.", "The gap stays direct, so the least direct gap has nearly the same slope."]}, "run_times": {"this_property": ["r²SCAN+rVV10 relaxation in a fixed cell, 7 runs (20 atoms, 72 k-points): from 6 s (1 step) to 53 s (4 steps) on 16 vCPUs, summing to 3.3 min.", "r²SCAN+rVV10 single point with band energies, 3 runs (20 atoms, 18 k-points, bands at 26 k-points): 11 to 18 s each on 16 vCPUs (Intel Xeon), summing to 41 s.", "Together these used 63 vCPU-minutes."]}}